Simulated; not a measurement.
{"formula": "Li3MnRhO6", "space_group": "C2", "property": "electric field gradients and quadrupole couplings", "method": {"name": "r²SCAN+U (U = 1.7 eV on Mn)", "program": "dft", "known_error": "In our tests on 74 crystals, none a known magnet or with a U, 83 quadrupole couplings lay typically 10% from the measured ones, but small ones can be far off, and in four salts with nearly degenerate d orbitals Fe's Mössbauer splittings were mostly 1.6 to 3 times too large."}, "notes": ["The gradients are for atoms at rest. Vzz is the tensor's principal value of largest size. A coupling is the size of eQVzz/h, for the isotope's tabulated quadrupole moment Q (Stone, IAEA, INDC(NDS)-0833, 2021). A site's number counts its element's sites in the structure's order.", "The gradients are those of the magnetic state, whose order, uneven filling of the orbitals or slight distortion can give a site a gradient or an asymmetry that the structure's symmetry forbids. Where it makes a site's atoms differ, the largest is given. An NQR line leaves out the hyperfine field of that order, which would split it.", "The remaining notes are on the crystal's structure and ground state.", "r²SCAN+U can choose the wrong magnetic order, or give one to a crystal that really has none."], "caution": "Some of these results are doubtful; see the notes after them.", "structure": {"cell": {"a": 4.911, "b": 8.862, "c": 5.001, "beta": 106.57}, "sites": [["Li", "2a", 0, 0, 0], ["Li", "2a", 0, 0.3249, 0], ["Li", "2b", 0, 0.1476, 0.5], ["Mn", "2b", 0, 0.4897, 0.5], ["Rh", "2b", 0, 0.8118, 0.5], ["O", "4c", 0.2189, 0.6461, 0.7187], ["O", "4c", 0.2376, 0.3378, 0.7187], ["O", "4c", 0.2529, 0.4717, 0.2775]], "relaxed_in": "r²SCAN+U (U = 1.7 eV on Mn)", "starting_structure": "a calculated one from the Open Quantum Materials Database"}, "values": {"sites": {"Li1": {"Vzz_1e21_V_per_m2": -0.063, "asymmetry": 0.14, "isotope": "7Li", "quadrupole_coupling_size_MHz": 0.061, "highest_NQR_line_MHz": 0.031}, "Li2": {"Vzz_1e21_V_per_m2": -0.024, "asymmetry": 0.72, "isotope": "7Li", "quadrupole_coupling_size_MHz": 0.023, "highest_NQR_line_MHz": 0.013}, "Li3": {"Vzz_1e21_V_per_m2": -0.049, "asymmetry": 0.03, "isotope": "7Li", "quadrupole_coupling_size_MHz": 0.047, "highest_NQR_line_MHz": 0.024}, "Mn": {"Vzz_1e21_V_per_m2": -1.67, "asymmetry": 0.59, "Vzz_axis": "towards a neighbouring O", "isotope": "55Mn", "quadrupole_coupling_size_MHz": 13.4, "highest_NQR_line_MHz": 3.78}, "Rh": {"Vzz_1e21_V_per_m2": 15.7, "asymmetry": 0.01}, "O1": {"Vzz_1e21_V_per_m2": 4.61, "asymmetry": 0.87, "isotope": "17O", "quadrupole_coupling_size_MHz": 2.85, "highest_NQR_line_MHz": 0.771}, "O2": {"Vzz_1e21_V_per_m2": -5.61, "asymmetry": 0.88, "isotope": "17O", "quadrupole_coupling_size_MHz": 3.47, "highest_NQR_line_MHz": 0.936}, "O3": {"Vzz_1e21_V_per_m2": -9.2, "asymmetry": 0.53, "isotope": "17O", "quadrupole_coupling_size_MHz": 5.69, "highest_NQR_line_MHz": 1.63}}}, "ground_state": {"method": "r²SCAN+U", "program": "dft", "energy_above_hull_meV_per_atom": 76, "magnetic_order": "ferrimagnetic"}, "notes_on_the_results": {"notes": ["By Löwdin's projections, Mn's d orbitals hold 4.99 electrons, and dxy + dx²−y² − (dxz + dyz)/2 − dz² is −0.04, with z along the axis of Vzz. These counts move charge from anions to cations, so they compare only between sites with like neighbours, and to about 0.03 electron. A positive imbalance makes Vzz more positive, but uneven p orbitals, which aren't counted, often outweigh it.", "Where the asymmetry is near 1, Vzz's sign and axis say little.", "The remaining notes are on the crystal's structure and ground state.", "The electrons with a U may settle in several states, and this is the lowest that a search found in this cell.", "The crystal has moments on Rh, which has no U, and in our tests on such compounds so narrow a gap in r²SCAN+U was typically a seventh of HSE06's.", "The ground state leaves out spin–orbit coupling, which is strong on Rh, and can change or remove the moments, and with them the order and any gap."]}, "run_times": {"this_property": ["r²SCAN+U single point with electric field gradients (11 atoms, 8×8×8 k-mesh, spin-polarised): 47 s on 16 vCPUs (Intel Xeon).", "r²SCAN+U single point (11 atoms, 8×8×8 k-mesh, spin-polarised): 24 s on 16 vCPUs (AMD EPYC).", "Together these used 19 vCPU-minutes."]}}